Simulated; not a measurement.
{"formula": "NaTmGeO4", "space_group": "Pnma", "property": "shifts of the vibrations at Γ with pressure", "method": {"name": "harmonic modes at Γ, from force constants by perturbation theory in r²SCAN, in cells with 2% less and more volume, with the shape and atoms relaxed", "program": "Our DFT code, with our own scripts for the modes and their slopes", "known_error": "In our tests on 14 insulators without moments, half of 62 measured slopes, all under 10 cm⁻¹ per GPa, were met within 0.4, and nine in ten within 1.1."}, "notes": ["A Grüneisen parameter is −d ln ν/d ln V, and a slope is that times the frequency over the bulk modulus, both at zero pressure and 0 K.", "In our tests, two codes' Grüneisen parameters differed by up to 0.15 for lines above 170 cm⁻¹, and mostly by up to 0.4 for those from 90 to 150, and none under 90 was compared. For a line near 90 cm⁻¹ that pressure softens fast, they were −5.9 and −4.4.", "Polar modes are taken at their transverse frequencies.", "Our tests of these vibrations against measurement had no crystal with a partly filled 4f shell in the core.", "The remaining notes are on the crystal's structure and ground state.", "Tm is calculated as trivalent, with its 4f electrons held in the core, so their moment and levels are left out. Its PAW file is pslibrary's, regenerated with an added f projector that was set by agreement with VASP.", "Tm's empty 4f level may really lie below the conduction band, and narrow the gap.", "The gap in r²SCAN is usually too narrow, unless a real 4f level lies inside it."], "structure": {"cell": {"a": 11.272, "b": 6.344, "c": 5.231}, "sites": [["Na", "4a", 0, 0, 0], ["Tm", "4c", 0.2233, 0.25, 0.4951], ["Ge", "4c", 0.4022, 0.25, 0.0535], ["O", "4c", 0.0468, 0.25, 0.3279], ["O", "4c", 0.3888, 0.25, 0.7248], ["O", "8d", 0.1752, 0.5402, 0.7091]], "relaxed_in": "r²SCAN", "starting_structure": "a calculated one from the Materials Project"}, "values": {"highest_mode_slope_cm-1_per_GPa": 4.8, "highest_mode_gruneisen_parameter": 0.59, "least_gruneisen_parameter_of_modes_from_50_cm-1": -0.2, "modes": [{"frequency_cm-1": 63, "symmetry": "B3g", "allowed_in": "Raman", "gruneisen_parameter": -0.2, "slope_cm-1_per_GPa": -0.1, "kinetic_energy_and_motion": "Tm 76%"}, {"frequency_cm-1": 70, "symmetry": "Ag", "allowed_in": "Raman", "gruneisen_parameter": 1.1, "slope_cm-1_per_GPa": 0.8, "kinetic_energy_and_motion": "Tm 72%"}, {"frequency_cm-1": 86, "symmetry": "Au", "allowed_in": "neither Raman nor infrared", "gruneisen_parameter": 1.0, "slope_cm-1_per_GPa": 0.8, "kinetic_energy_and_motion": "Na 37%, Tm 34%, Ge 19%"}, {"frequency_cm-1": 107, "symmetry": "B1g", "allowed_in": "Raman", "gruneisen_parameter": 0.1, "slope_cm-1_per_GPa": 0.1, "kinetic_energy_and_motion": "Tm 55%, Ge 34%"}, {"frequency_cm-1": 110, "symmetry": "B2u", "allowed_in": "infrared", "gruneisen_parameter": 1.5, "slope_cm-1_per_GPa": 1.6, "kinetic_energy_and_motion": "Na 80%"}, {"frequency_cm-1": 112, "symmetry": "Ag", "allowed_in": "Raman", "gruneisen_parameter": 0.1, "slope_cm-1_per_GPa": 0.1, "kinetic_energy_and_motion": "Tm 71%, Ge 20%"}, {"frequency_cm-1": 112, "symmetry": "B2g", "allowed_in": "Raman", "gruneisen_parameter": 0.8, "slope_cm-1_per_GPa": 0.9, "kinetic_energy_and_motion": "Tm 75%, Ge 16%"}, {"frequency_cm-1": 117, "symmetry": "B3u", "allowed_in": "infrared", "gruneisen_parameter": 0.4, "slope_cm-1_per_GPa": 0.5, "kinetic_energy_and_motion": "Ge 38%, Tm 35%, O 16%"}, {"frequency_cm-1": 124, "symmetry": "Au", "allowed_in": "neither Raman nor infrared", "gruneisen_parameter": 0.8, "slope_cm-1_per_GPa": 1.0, "kinetic_energy_and_motion": "Na 58%, Ge 21%"}, {"frequency_cm-1": 126, "symmetry": "B1u", "allowed_in": "infrared", "gruneisen_parameter": 0.5, "slope_cm-1_per_GPa": 0.6, "kinetic_energy_and_motion": "Tm 84%"}, {"frequency_cm-1": 136, "symmetry": "B2g", "allowed_in": "Raman", "gruneisen_parameter": 0.6, "slope_cm-1_per_GPa": 0.8, "kinetic_energy_and_motion": "Tm 66%, O 20%"}, {"frequency_cm-1": 139, "symmetry": "Au", "allowed_in": "neither Raman nor infrared", "gruneisen_parameter": 0.2, "slope_cm-1_per_GPa": 0.2, "kinetic_energy_and_motion": "O 38%, Tm 28%, Na 19%"}, {"frequency_cm-1": 140, "symmetry": "B3u", "allowed_in": "infrared", "gruneisen_parameter": 0.7, "slope_cm-1_per_GPa": 0.9, "kinetic_energy_and_motion": "Tm 55%, Na 21%"}, {"frequency_cm-1": 154, "symmetry": "B2u", "allowed_in": "infrared", "gruneisen_parameter": 1.0, "slope_cm-1_per_GPa": 1.4, "kinetic_energy_and_motion": "Tm 31%, Na 26%, Ge 23%"}, {"frequency_cm-1": 159, "symmetry": "B1u", "allowed_in": "infrared", "gruneisen_parameter": 0.3, "slope_cm-1_per_GPa": 0.4, "kinetic_energy_and_motion": "Tm 42%, Ge 25%, Na 20%"}, {"frequency_cm-1": 161, "symmetry": "B3g", "allowed_in": "Raman", "gruneisen_parameter": 1.7, "slope_cm-1_per_GPa": 2.6, "kinetic_energy_and_motion": "O 62%, Ge 33%"}, {"frequency_cm-1": 167, "symmetry": "B1g", "allowed_in": "Raman", "gruneisen_parameter": 0.9, "slope_cm-1_per_GPa": 1.5, "kinetic_energy_and_motion": "O 73%, Ge 20%; turns GeO₄ groups"}, {"frequency_cm-1": 168, "symmetry": "B3u", "allowed_in": "infrared", "gruneisen_parameter": 2.6, "slope_cm-1_per_GPa": 4.2, "kinetic_energy_and_motion": "Na 88%"}, {"frequency_cm-1": 171, "symmetry": "B1u", "allowed_in": "infrared", "gruneisen_parameter": 1.69, "slope_cm-1_per_GPa": 2.8, "kinetic_energy_and_motion": "Na 96%"}, {"frequency_cm-1": 176, "symmetry": "B1g", "allowed_in": "Raman", "gruneisen_parameter": 1.94, "slope_cm-1_per_GPa": 3.3, "kinetic_energy_and_motion": "O 55%, Tm 31%"}, {"frequency_cm-1": 178, "symmetry": "Ag", "allowed_in": "Raman", "gruneisen_parameter": 0.85, "slope_cm-1_per_GPa": 1.5, "kinetic_energy_and_motion": "Ge 38%, O 36%, Tm 26%; shifts GeO₄ groups"}, {"frequency_cm-1": 184, "symmetry": "B3g", "allowed_in": "Raman", "gruneisen_parameter": 0.93, "slope_cm-1_per_GPa": 1.7, "kinetic_energy_and_motion": "O 62%, Ge 23%, Tm 15%"}, {"frequency_cm-1": 190, "symmetry": "B2g", "allowed_in": "Raman", "gruneisen_parameter": 0.47, "slope_cm-1_per_GPa": 0.9, "kinetic_energy_and_motion": "Ge 52%, O 28%, Tm 20%; shifts GeO₄ groups"}, {"frequency_cm-1": 200, "symmetry": "B1u", "allowed_in": "infrared", "gruneisen_parameter": 0.57, "slope_cm-1_per_GPa": 1.1, "kinetic_energy_and_motion": "Ge 62%, O 25%; shifts GeO₄ groups"}, {"frequency_cm-1": 201, "symmetry": "Au", "allowed_in": "neither Raman nor infrared", "gruneisen_parameter": 2.26, "slope_cm-1_per_GPa": 4.4, "kinetic_energy_and_motion": "Na 57%, O 38%"}, {"frequency_cm-1": 202, "symmetry": "B2u", "allowed_in": "infrared", "gruneisen_parameter": 1.58, "slope_cm-1_per_GPa": 3.1, "kinetic_energy_and_motion": "Na 60%, O 29%"}, {"frequency_cm-1": 211, "symmetry": "B2u", "allowed_in": "infrared", "gruneisen_parameter": 1.99, "slope_cm-1_per_GPa": 4.1, "kinetic_energy_and_motion": "Na 49%, O 46%"}, {"frequency_cm-1": 215, "symmetry": "Ag", "allowed_in": "Raman", "gruneisen_parameter": 0.82, "slope_cm-1_per_GPa": 1.7, "kinetic_energy_and_motion": "Ge 50%, Tm 25%, O 25%; shifts GeO₄ groups"}, {"frequency_cm-1": 218, "symmetry": "Au", "allowed_in": "neither Raman nor infrared", "gruneisen_parameter": 2.23, "slope_cm-1_per_GPa": 4.7, "kinetic_energy_and_motion": "Na 59%, O 37%"}, {"frequency_cm-1": 228, "symmetry": "B2g", "allowed_in": "Raman", "gruneisen_parameter": 0.66, "slope_cm-1_per_GPa": 1.5, "kinetic_energy_and_motion": "Ge 53%, Tm 26%, O 22%; shifts GeO₄ groups"}, {"frequency_cm-1": 234, "symmetry": "B3u", "allowed_in": "infrared", "gruneisen_parameter": 1.01, "slope_cm-1_per_GPa": 2.3, "kinetic_energy_and_motion": "Tm 41%, Ge 24%, O 22%"}, {"frequency_cm-1": 245, "symmetry": "B1u", "allowed_in": "infrared", "gruneisen_parameter": 2.57, "slope_cm-1_per_GPa": 6.1, "kinetic_energy_and_motion": "Na 61%, O 24%"}, {"frequency_cm-1": 256, "symmetry": "B2u", "allowed_in": "infrared", "gruneisen_parameter": 2.57, "slope_cm-1_per_GPa": 6.4, "kinetic_energy_and_motion": "Na 68%, O 28%"}, {"frequency_cm-1": 258, "symmetry": "B3g", "allowed_in": "Raman", "gruneisen_parameter": 0.61, "slope_cm-1_per_GPa": 1.5, "kinetic_energy_and_motion": "O 100%; bends GeO₄ groups"}, {"frequency_cm-1": 260, "symmetry": "B3u", "allowed_in": "infrared", "gruneisen_parameter": 2.34, "slope_cm-1_per_GPa": 5.9, "kinetic_energy_and_motion": "Na 62%, Ge 18%"}, {"frequency_cm-1": 260, "symmetry": "Au", "allowed_in": "neither Raman nor infrared", "gruneisen_parameter": 2.62, "slope_cm-1_per_GPa": 6.6, "kinetic_energy_and_motion": "Na 61%, O 25%"}, {"frequency_cm-1": 276, "symmetry": "B3u", "allowed_in": "infrared", "gruneisen_parameter": 2.0, "slope_cm-1_per_GPa": 5.3, "kinetic_energy_and_motion": "Na 80%, O 18%"}, {"frequency_cm-1": 287, "symmetry": "B1u", "allowed_in": "infrared", "gruneisen_parameter": 2.3, "slope_cm-1_per_GPa": 6.4, "kinetic_energy_and_motion": "Na 87%"}, {"frequency_cm-1": 289, "symmetry": "B1g", "allowed_in": "Raman", "gruneisen_parameter": 0.56, "slope_cm-1_per_GPa": 1.6, "kinetic_energy_and_motion": "O 98%; bends GeO₄ groups"}, {"frequency_cm-1": 292, "symmetry": "B1u", "allowed_in": "infrared", "gruneisen_parameter": 1.67, "slope_cm-1_per_GPa": 4.7, "kinetic_energy_and_motion": "O 76%; turns GeO₄ groups"}, {"frequency_cm-1": 296, "symmetry": "Ag", "allowed_in": "Raman", "gruneisen_parameter": 1.28, "slope_cm-1_per_GPa": 3.7, "kinetic_energy_and_motion": "O 90%; turns GeO₄ groups"}, {"frequency_cm-1": 300, "symmetry": "B2g", "allowed_in": "Raman", "gruneisen_parameter": 1.47, "slope_cm-1_per_GPa": 4.3, "kinetic_energy_and_motion": "O 93%; turns GeO₄ groups"}, {"frequency_cm-1": 301, "symmetry": "B2u", "allowed_in": "infrared", "gruneisen_parameter": 1.54, "slope_cm-1_per_GPa": 4.5, "kinetic_energy_and_motion": "O 93%"}, {"frequency_cm-1": 308, "symmetry": "B3u", "allowed_in": "infrared", "gruneisen_parameter": 1.59, "slope_cm-1_per_GPa": 4.8, "kinetic_energy_and_motion": "O 77%, Na 15%"}, {"frequency_cm-1": 316, "symmetry": "Au", "allowed_in": "neither Raman nor infrared", "gruneisen_parameter": 0.82, "slope_cm-1_per_GPa": 2.5, "kinetic_energy_and_motion": "O 79%, Ge 16%; bends GeO₄ groups"}, {"frequency_cm-1": 321, "symmetry": "Au", "allowed_in": "neither Raman nor infrared", "gruneisen_parameter": 1.19, "slope_cm-1_per_GPa": 3.7, "kinetic_energy_and_motion": "O 82%"}, {"frequency_cm-1": 322, "symmetry": "B2u", "allowed_in": "infrared", "gruneisen_parameter": 0.77, "slope_cm-1_per_GPa": 2.4, "kinetic_energy_and_motion": "O 74%, Ge 21%; bends GeO₄ groups"}, {"frequency_cm-1": 369, "symmetry": "B3g", "allowed_in": "Raman", "gruneisen_parameter": 1.74, "slope_cm-1_per_GPa": 6.2, "kinetic_energy_and_motion": "O 93%; stretches Tm–O"}, {"frequency_cm-1": 374, "symmetry": "Ag", "allowed_in": "Raman", "gruneisen_parameter": 1.14, "slope_cm-1_per_GPa": 4.1, "kinetic_energy_and_motion": "O 94%; bends GeO₄ groups"}, {"frequency_cm-1": 378, "symmetry": "B1g", "allowed_in": "Raman", "gruneisen_parameter": 1.59, "slope_cm-1_per_GPa": 5.8, "kinetic_energy_and_motion": "O 82%; stretches Tm–O"}, {"frequency_cm-1": 379, "symmetry": "B3u", "allowed_in": "infrared", "gruneisen_parameter": 0.72, "slope_cm-1_per_GPa": 2.6, "kinetic_energy_and_motion": "O 80%, Ge 17%; bends GeO₄ groups"}, {"frequency_cm-1": 386, "symmetry": "B2g", "allowed_in": "Raman", "gruneisen_parameter": 1.16, "slope_cm-1_per_GPa": 4.3, "kinetic_energy_and_motion": "O 93%; bends GeO₄ groups"}, {"frequency_cm-1": 391, "symmetry": "B2u", "allowed_in": "infrared", "gruneisen_parameter": 1.64, "slope_cm-1_per_GPa": 6.2, "kinetic_energy_and_motion": "O 97%; bends GeO₄ groups"}, {"frequency_cm-1": 402, "symmetry": "B1u", "allowed_in": "infrared", "gruneisen_parameter": 0.74, "slope_cm-1_per_GPa": 2.9, "kinetic_energy_and_motion": "O 87%; bends GeO₄ groups"}, {"frequency_cm-1": 415, "symmetry": "Au", "allowed_in": "neither Raman nor infrared", "gruneisen_parameter": 1.76, "slope_cm-1_per_GPa": 7.1, "kinetic_energy_and_motion": "O 99%; stretches Tm–O"}, {"frequency_cm-1": 416, "symmetry": "B3g", "allowed_in": "Raman", "gruneisen_parameter": 0.72, "slope_cm-1_per_GPa": 2.9, "kinetic_energy_and_motion": "O 88%; bends GeO₄ groups"}, {"frequency_cm-1": 417, "symmetry": "Ag", "allowed_in": "Raman", "gruneisen_parameter": 0.88, "slope_cm-1_per_GPa": 3.5, "kinetic_energy_and_motion": "O 82%, Ge 17%; bends GeO₄ groups"}, {"frequency_cm-1": 425, "symmetry": "B3u", "allowed_in": "infrared", "gruneisen_parameter": 0.95, "slope_cm-1_per_GPa": 3.9, "kinetic_energy_and_motion": "O 79%, Ge 17%; bends GeO₄ groups"}, {"frequency_cm-1": 427, "symmetry": "B1u", "allowed_in": "infrared", "gruneisen_parameter": 1.13, "slope_cm-1_per_GPa": 4.7, "kinetic_energy_and_motion": "O 89%; bends GeO₄ groups"}, {"frequency_cm-1": 433, "symmetry": "B1g", "allowed_in": "Raman", "gruneisen_parameter": 1.06, "slope_cm-1_per_GPa": 4.5, "kinetic_energy_and_motion": "O 97%; bends GeO₄ groups"}, {"frequency_cm-1": 451, "symmetry": "B2g", "allowed_in": "Raman", "gruneisen_parameter": 0.77, "slope_cm-1_per_GPa": 3.4, "kinetic_energy_and_motion": "O 81%; bends GeO₄ groups"}, {"frequency_cm-1": 465, "symmetry": "B1u", "allowed_in": "infrared", "gruneisen_parameter": 0.94, "slope_cm-1_per_GPa": 4.2, "kinetic_energy_and_motion": "O 83%, Ge 15%; bends GeO₄ groups"}, {"frequency_cm-1": 471, "symmetry": "Ag", "allowed_in": "Raman", "gruneisen_parameter": 0.96, "slope_cm-1_per_GPa": 4.4, "kinetic_energy_and_motion": "O 84%, Ge 16%; bends GeO₄ groups"}, {"frequency_cm-1": 523, "symmetry": "B3u", "allowed_in": "infrared", "gruneisen_parameter": 0.98, "slope_cm-1_per_GPa": 5.0, "kinetic_energy_and_motion": "O 87%; bends GeO₄ groups"}, {"frequency_cm-1": 550, "symmetry": "B2g", "allowed_in": "Raman", "gruneisen_parameter": 0.93, "slope_cm-1_per_GPa": 5.0, "kinetic_energy_and_motion": "O 87%; bends GeO₄ groups"}, {"frequency_cm-1": 650, "symmetry": "Au", "allowed_in": "neither Raman nor infrared", "gruneisen_parameter": 0.49, "slope_cm-1_per_GPa": 3.1, "kinetic_energy_and_motion": "O 84%, Ge 15%; stretches Ge–O antisymmetrically"}, {"frequency_cm-1": 650, "symmetry": "B2u", "allowed_in": "infrared", "gruneisen_parameter": 0.53, "slope_cm-1_per_GPa": 3.4, "kinetic_energy_and_motion": "O 87%; stretches Ge–O antisymmetrically"}, {"frequency_cm-1": 651, "symmetry": "B3g", "allowed_in": "Raman", "gruneisen_parameter": 0.53, "slope_cm-1_per_GPa": 3.4, "kinetic_energy_and_motion": "O 86%; stretches Ge–O antisymmetrically"}, {"frequency_cm-1": 651, "symmetry": "B1g", "allowed_in": "Raman", "gruneisen_parameter": 0.49, "slope_cm-1_per_GPa": 3.1, "kinetic_energy_and_motion": "O 84%, Ge 16%; stretches Ge–O antisymmetrically"}, {"frequency_cm-1": 711, "symmetry": "Ag", "allowed_in": "Raman", "gruneisen_parameter": 0.56, "slope_cm-1_per_GPa": 3.8, "kinetic_energy_and_motion": "O 86%; stretches Ge–O antisymmetrically"}, {"frequency_cm-1": 716, "symmetry": "B2g", "allowed_in": "Raman", "gruneisen_parameter": 0.58, "slope_cm-1_per_GPa": 4.0, "kinetic_energy_and_motion": "O 85%, Ge 15%; stretches Ge–O antisymmetrically"}, {"frequency_cm-1": 734, "symmetry": "B1u", "allowed_in": "infrared", "gruneisen_parameter": 0.61, "slope_cm-1_per_GPa": 4.3, "kinetic_energy_and_motion": "O 89%; stretches Ge–O"}, {"frequency_cm-1": 735, "symmetry": "B3u", "allowed_in": "infrared", "gruneisen_parameter": 0.62, "slope_cm-1_per_GPa": 4.4, "kinetic_energy_and_motion": "O 91%; stretches Ge–O"}, {"frequency_cm-1": 765, "symmetry": "Ag", "allowed_in": "Raman", "gruneisen_parameter": 0.78, "slope_cm-1_per_GPa": 5.8, "kinetic_energy_and_motion": "O 85%, Ge 15%; stretches Ge–O antisymmetrically"}, {"frequency_cm-1": 773, "symmetry": "B3u", "allowed_in": "infrared", "gruneisen_parameter": 0.73, "slope_cm-1_per_GPa": 5.5, "kinetic_energy_and_motion": "O 85%, Ge 15%; stretches Ge–O antisymmetrically"}, {"frequency_cm-1": 782, "symmetry": "B1u", "allowed_in": "infrared", "gruneisen_parameter": 0.73, "slope_cm-1_per_GPa": 5.6, "kinetic_energy_and_motion": "O 92%; stretches Ge–O"}, {"frequency_cm-1": 785, "symmetry": "B2g", "allowed_in": "Raman", "gruneisen_parameter": 0.66, "slope_cm-1_per_GPa": 5.0, "kinetic_energy_and_motion": "O 98%; stretches Ge–O"}, {"frequency_cm-1": 794, "symmetry": "Ag", "allowed_in": "Raman", "gruneisen_parameter": 0.68, "slope_cm-1_per_GPa": 5.2, "kinetic_energy_and_motion": "O 96%; stretches Ge–O"}, {"frequency_cm-1": 797, "symmetry": "B3u", "allowed_in": "infrared", "gruneisen_parameter": 0.69, "slope_cm-1_per_GPa": 5.3, "kinetic_energy_and_motion": "O 93%; stretches Ge–O"}, {"frequency_cm-1": 807, "symmetry": "B2g", "allowed_in": "Raman", "gruneisen_parameter": 0.75, "slope_cm-1_per_GPa": 5.8, "kinetic_energy_and_motion": "O 86%; stretches Ge–O antisymmetrically"}, {"frequency_cm-1": 848, "symmetry": "B1u", "allowed_in": "infrared", "gruneisen_parameter": 0.59, "slope_cm-1_per_GPa": 4.8, "kinetic_energy_and_motion": "O 84%, Ge 16%; stretches Ge–O antisymmetrically"}], "bulk_modulus_GPa": 103, "percent_change_of_axes_for_1_percent_of_volume": {"a": 0.29, "b": 0.4, "c": 0.32}}, "ground_state": {"method": "r²SCAN", "program": "our DFT code", "energy_above_hull_meV_per_atom": 0, "magnetic_order_without_4f_moments": "none"}, "notes_on_the_results": {"notes": ["A separate calculation of its harmonic spectrum, by frozen waves, found no imaginary mode at its own wavevectors."]}, "run_times": {"this_property": ["Our DFT code, r²SCAN relaxation in a fixed cell, 6 runs (28 atoms, 108 k-points): from 18 s (2 steps) to 35 s (5 steps) on 16 vCPUs (AMD EPYC), summing to 2.5 min.", "Our DFT code, r²SCAN DFPT Γ-point phonons with their ground state, 3 runs (28 atoms, 24 k-points): 6.0 to 8.3 min each on 16 vCPUs (Intel Xeon), summing to 22 min.", "Together these used 6.4 vCPU-hours."]}}